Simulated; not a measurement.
{"formula": "Ti4VFe", "space_group": "C2/m", "property": "relaxed structure and formation energy", "method": {"name": "r²SCAN", "program": "dft", "known_error": "On magnetic metals in our tests, it missed measured formation enthalpies by 0.08 eV per atom and volumes by 2% on average. Its competing phases and elements may have used any of our builds. Put on one zero, their energies agreed within 0.13 meV per atom in nine of ten, but about one magnetic run in fifty ended in another state."}, "notes": ["A learned potential took the relaxation's first steps, and DFT finished it. No distortion of lower symmetry was looked for, except any that an order of spins or orbitals brings, so the crystal may be unstable against one.", "The hull is built from a list of measured and predicted phases of these elements, in the same method. Most of those were relaxed by a learned potential and then loosely by DFT, which in a few left the potential's cell as it was.", "In our tests the cohesive energies of 22 transition metals missed by 0.4 eV per atom on average, and a compound carries its elements' errors in proportion.", "The states at the Fermi level are averaged over about 0.1 eV.", "A label such as Ti1 counts that element's sites, in the structure's order.", "The formation energy is relative to ω-Ti (lower in r²SCAN than its usual form), bcc V and ferromagnetic bcc Fe.", "Our list of phases has no other structure of this formula, so none was compared.", "r²SCAN puts the magnetic metals Cr, Fe and Co too low in energy beside many of their compounds, so one that has been made can seem unstable, most of all where that element is among its competing phases. In our tests, the formation energies of CoSb, Co₂P, Zr₂Co, HfCo₂, FeGe, FeSi and Cr₃Si lay about 0.1 to 0.2 eV per atom above measured ones, but those of Pt's alloys with Cr or Fe (CrPt₃, FePt, FePt₃ and Fe₃Pt) lay about as far below.", "r²SCAN can give a metal moments that are too large, or that the real one lacks, and can choose the wrong order."], "values": {"formation_energy_eV_per_atom": -0.004, "energy_above_hull_meV_per_atom": 77, "cohesive_energy_eV_per_atom": 4.68, "band_gap_eV": 0.0, "states_at_fermi_level_per_eV_per_atom": 0.81, "unenhanced_sommerfeld_coefficient_mJ_per_K2_per_mol_of_atoms": 1.92, "density_g_per_cm3": 5.41, "volume_Å3_per_atom": 15.26, "magnetic_order": "antiferromagnetic", "kind_of_order_is_decided_in_this_method": true, "net_moment_μB_per_formula_unit": 0.0, "dimensions_of_bonding": 3, "is_polar": false, "nearest_neighbours_Å": {"Ti–Fe": 2.48, "Ti–V": 2.68}, "neighbours": {"Ti1": "1 Fe at 2.48 Å, 3 V (2 at 2.68 and 1 at 3.15 Å) and 8 Ti at 2.70 to 3.17 Å", "Ti2": "2 Fe at 2.60 Å, 3 V (1 at 2.70 and 2 at 3.16 Å) and 8 Ti at 2.78 to 2.94 Å", "V": "12 Ti (6 at 2.68 to 2.70 and 6 at 3.15 to 3.16 Å) and 2 Fe at 2.84 Å", "Fe": "6 Ti (2 at 2.48 and 4 at 2.60 Å) and 2 V at 2.84 Å"}, "lowest_mixture_of_other_formulas": [{"formula": "Ti", "share_of_atoms": 0.417}, {"formula": "TiFe", "space_group": "Pm-3m", "share_of_atoms": 0.333, "formation_energy_eV_per_atom": -0.228, "structure_is_from": "the Materials Project"}, {"formula": "TiV2", "space_group": "I4/mmm", "share_of_atoms": 0.25, "formation_energy_eV_per_atom": -0.016, "structure_is_from": "Alexandria"}], "energy_above_that_mixture_meV_per_atom": 77}, "structure": {"cell": {"a": 9.367, "b": 4.312, "c": 5.673, "beta": 126.95}, "sites": [["Ti", "4i", 0.316, 0, 0.6794], ["Ti", "4i", 0.3435, 0, 0.1954], ["V", "2a", 0, 0, 0], ["Fe", "2c", 0, 0, 0.5]], "relaxed_in": "r²SCAN", "before_relaxation": {"source": "a guess, made by putting other elements into a known structure and scaling its cell", "space_group": "C2/m", "cell": {"a": 9.318, "b": 4.369, "c": 5.385, "beta": 124.58}, "sites": [["Ti", "4i", 0.3118, 0, 0.6629], ["Ti", "4i", 0.3439, 0, 0.1855], ["V", "2a", 0, 0, 0], ["Fe", "2c", 0, 0, 0.5]]}}, "run_times": {"relaxation_and_ground_state": ["The learned potential PET-OMat, first guess at the structure, which DFT may not use (6 atoms): 8 s on 4 vCPUs (Intel Xeon).", "r²SCAN single point, 2 runs (6 atoms, spin-polarised): 69 s (480 k-points, light settings) and 95 s (96 k-points) on 4 vCPUs (AMD EPYC).", "r²SCAN single point (6 atoms, 576 k-points, spin-polarised, light settings): 29 s on 16 vCPUs (AMD EPYC).", "r²SCAN relaxation, 3 runs (spin-polarised): from 17 s to 31 s (both of those: 12 atoms, 200 k-points, 6 steps) on 16 vCPUs (AMD EPYC), summing to 71 s.", "r²SCAN single point, 5 runs (6 atoms, light settings): from 13 s (525 k-points) to 25 s (480 k-points, spin-polarised) on 4 vCPUs (AMD EPYC), summing to 1.7 min.", "r²SCAN single point, 13 runs (spin-polarised): from 10 s (6 atoms, 576 k-points, light settings) to 41 s (12 atoms, 540 k-points) on 16 vCPUs (AMD EPYC), summing to 4.0 min.", "r²SCAN single point with band energies (12 atoms, 540 k-points, bands at 356 k-points, spin-polarised): 53 s on 16 vCPUs (AMD EPYC).", "Together these used 2.0 vCPU-hours."]}}